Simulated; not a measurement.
{"formula": "Ca3Co4Ga4", "space_group": "I-43m", "property": "magnetic ordering temperature, exchange couplings and magnons", "method": {"name": "r²SCAN linear response, with a classical Monte Carlo", "program": "The DFT code and UppASD 6.0.2"}, "notes": ["The spins are turned slightly, with all the electrons free to relax, and the energy is mapped on E = −Σ J e·e over pairs of unit vectors, so a positive J favours parallel spins.", "The model leaves out anisotropy, which can hold a collinear order against a small gain.", "The Curie–Weiss temperature is much rougher than an ordering temperature, and can have the wrong sign where couplings compete.", "A coupling's neighbours are the number of such pairs that an atom of its first site has, on average.", "The remaining notes are on the crystal's structure and ground state.", "r²SCAN puts the magnetic metals Cr, Fe and Co too low in energy beside many of their compounds, so one that has been made can seem unstable, most of all where that element is among its competing phases.", "r²SCAN can give a metal moments that are too large, or that the real one lacks, and can choose the wrong order."], "caution": "Some of these results are doubtful; see the notes after them.", "structure": {"cell": {"a": 7.376}, "sites": [["Ca", "6b", 0, 0.5, 0.5], ["Co", "8c", 0.1168, 0.1168, 0.1168], ["Ga", "8c", 0.301, 0.301, 0.301]], "relaxed_in": "r²SCAN", "starting_structure": "a calculated one, made by putting other elements into a structure from the Materials Project or the Crystallography Open Database and relaxing it with the learned potential PET-OMat"}, "values": {"neel_temperature_K": null, "mean_field_temperature_K": null, "curie_weiss_temperature_K": 105, "model_keeps_the_order": false, "magnon_bandwidth_meV": null, "mean_spins_with_what_they_induce_μB": {"Co": 1.15}, "chief_couplings": [{"pair": "Co–Co", "distance_Å": 2.44, "neighbours": 1, "spins": "parallel", "J_meV": 79.9}, {"pair": "Co–Co", "distance_Å": 2.44, "neighbours": 2, "spins": "opposed", "J_meV": -14.8}, {"pair": "Co–Co", "distance_Å": 4.62, "neighbours": 4, "spins": "opposed", "J_meV": -9.5}, {"pair": "Co–Co", "distance_Å": 4.62, "neighbours": 2, "spins": "parallel", "J_meV": 0.9}, {"pair": "Co–Co", "distance_Å": 5.91, "neighbours": 2, "spins": "parallel", "J_meV": 1.5}, {"pair": "Co–Co", "distance_Å": 5.91, "neighbours": 4, "spins": "opposed", "J_meV": -0.6}, {"pair": "Co–Co", "distance_Å": 6.39, "neighbours": 2, "spins": "parallel", "J_meV": 3.4}, {"pair": "Co–Co", "distance_Å": 6.39, "neighbours": 4, "spins": "parallel", "J_meV": 1.9}, {"pair": "Co–Co", "distance_Å": 6.39, "neighbours": 2, "spins": "parallel", "J_meV": -1.3}, {"pair": "Co–Co", "distance_Å": 6.84, "neighbours": 4, "spins": "opposed", "J_meV": -2.0}, {"pair": "Co–Co", "distance_Å": 6.84, "neighbours": 8, "spins": "half opposed", "J_meV": -0.7}, {"pair": "Co–Co", "distance_Å": 7.38, "neighbours": 4, "spins": "parallel", "J_meV": 1.6}, {"pair": "Co–Co", "distance_Å": 7.38, "neighbours": 2, "spins": "parallel", "J_meV": 0.2}]}, "ground_state": {"method": "r²SCAN", "program": "dft", "energy_above_hull_meV_per_atom": 72, "magnetic_order": "antiferromagnetic"}, "notes_on_the_results": {"notes": ["With all its spins parallel, the crystal lies 57 meV per spin above this order in r²SCAN, which is far more than in the model. So its spins don't follow the model, and none of these values can be relied on.", "In this calculation it is a metal.", "All of one atom's couplings add up to: Co +189 meV. In such a sum each counts as positive where it favours this order. The model fades them out between 12 and 24 Å, and each sum is of the faded ones, though the chief couplings are given whole. Pairs that the crystal's symmetry relates have different couplings in this order, which no Heisenberg model on a rigid lattice would give. One cause may be that the order strains the cell, so that the pairs' lengths differ from those listed by up to 0.13 Å. The couplings are therefore averaged for all but the magnons, and then add up to: Co +17.9 meV. In the model, parallel spins lie 4.6 meV per spin below this order, with the structure held.", "Cooled in UppASD, the model ends in another collinear order, 43 meV per spin below this order. That gain is 82.7% of the cooled state's energy. In that state the Co–Co pairs at 2.44 Å that are opposed in this order have a mean cosine of +1.00, and the Co–Co pairs at 6.39 Å that are parallel in this order have a mean cosine of −1.00.", "In a classical Monte Carlo (UppASD) the cooled state orders at 315 K, against 400 K in mean field. Since that state isn't the collinear order that was calculated, neither of its temperatures is given as a value. Couplings from small turns may not hold so far from the calculated order, so they suggest only that turning some spins would lower it. Moments this small change their size as they turn, which the model leaves out, so the temperatures may be wrong by a factor of two or more.", "The response is on a k-mesh of 512 points, with a smearing of 0.1 eV.", "A metal's distant couplings converge slowly. In our test on 142 metals of up to 16 atoms, by the force theorem, a k-mesh 1.5 times as fine, with the couplings faded out by 36 Å, changed the mean-field temperature by a median 1%. It changed those stiffnesses and magnon speeds that we would give as values by a median 3%, and one in ten by over 14%, and it reversed the order's stability against small turns in 9 of the metals.", "The remaining notes are on the crystal's structure and ground state.", "In its magnetic order, a distortion strains the crystal by up to 0.9% and shifts atoms by up to 0.07 Å, which is averaged out in the structure that is given."]}, "run_times": {"this_property": ["r²SCAN single point (11 atoms, 72 k-points, spin-polarised, light settings): 22 s on 4 vCPUs (Intel Xeon).", "r²SCAN single point with exchange couplings (11 atoms, 8×8×8 k-mesh, spin-polarised): 9.5 min on 16 vCPUs (Intel Xeon).", "UppASD, classical Heisenberg Monte Carlo temperature scan with the model's ground state and spin waves (4 spins and 2,310 couplings per cell, supercells of some thousands of spins): 4.7 min on 4 vCPUs (Intel Xeon).", "Together these used 2.9 vCPU-hours."]}}